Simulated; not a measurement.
{"formula": "HfV2O6", "space_group": "C2/m", "property": "phonon spectrum", "method": {"name": "harmonic phonons by finite displacements in r²SCAN+U", "program": "The DFT code for the forces and phonopy 4.13 for the interpolation, with our own scripts for the force constants and sums", "known_error": "In our tests of r²SCAN on magnetic insulators, mostly with a U, the highest optical frequency at Γ, without any longitudinal shift, was typically 1% from the measured one and at worst 35% (17 crystals), and the entropy, which lacks the spins' part, up to 22% too low (4)."}, "notes": ["The force constants are from frozen waves at 6 distinct wavevectors, on a superlattice that is at least 6 Å across.", "The LO–TO splitting is from Born charges and ε∞ found by perturbation theory with PBEsol+U, on the crystal as relaxed in PBEsol+U, with a U of 2.4 eV on V, so the longitudinal modes and the highest frequency are less sure than the rest.", "The optical frequencies at Γ are without the shift of the longitudinal modes.", "On a superlattice under 10 Å across the displacements may be off by 5% or more, since it has few of the long waves on which they rest.", "The sums over the modes are given whether or not the crystal survives to each temperature, and leave out anharmonicity, thermal expansion and the spins' part.", "An instability between the calculated wavevectors could be missed, as could a weak one to a uniform strain.", "The Debye temperature is that of a Debye spectrum with the same mean frequency, and can lie far from the usual one, which rests on the sound waves.", "The dispersion's lines are in the reciprocal axes of the conventional cell, and run from Γ up to the wave that doubles the primitive cell. A point with * is interpolated, which is least sure for the lowest branches, and can make a real mode imaginary. At ζ = 0 the longitudinal modes have their shift for that direction. On a superlattice under 10 Å across, a low mode with * can be off by half or more, as one was in our test of HfVGe.", "Wavevectors q are in the reciprocal axes of the conventional cell.", "The values leave out spin–orbit coupling.", "The remaining notes are on the crystal's structure and ground state.", "r²SCAN+U can choose the wrong magnetic order, or give one to a crystal that really has none.", "A U can give moments to a compound with one d electron that really has none, as it does the metal SrVO₃, and VO₂, whose ions really pair."], "values": {"has_imaginary_modes": false, "highest_frequency_cm-1": 1043, "optical_frequencies_at_gamma_cm-1": [97, 106, 184, 190, 193, 207, 263, 270, 303, 304, 318, 347, 376, 451, 454, 463, 485, 535, 624, 628, 698, 704, 845, 971], "highest_longitudinal_frequency_at_gamma_cm-1": 1029, "frequencies_at_zone_boundary_cm-1": {"q = (0, 0, 1/2)": [47, 61, 113, 117, 118, 159, 172, 189, 214, 225, 291, 294, 314, 351, 357, 360, 444, 462, 467, 533, 601, 625, 626, 704, 704, 947, 971], "q = (1/2, 1/2, 1/2)": [48, 101, 123, 133, 158, 191, 203, 248, 262, 279, 298, 301, 339, 341, 356, 363, 447, 490, 498, 524, 552, 571, 632, 737, 749, 851, 923], "q = (1, 0, 1/2)": [48, 49, 71, 113, 169, 171, 185, 186, 189, 245, 265, 304, 311, 335, 359, 362, 446, 447, 462, 492, 540, 625, 636, 704, 777, 858, 1043], "q = (1/2, 1/2, 0)": [55, 96, 138, 140, 170, 189, 193, 243, 252, 268, 291, 295, 344, 356, 356, 377, 443, 489, 501, 518, 549, 579, 632, 736, 749, 853, 920], "q = (1, 0, 0)": [62, 86, 109, 116, 153, 164, 175, 192, 216, 260, 266, 272, 289, 308, 370, 373, 448, 461, 469, 539, 578, 585, 624, 704, 734, 946, 999]}, "dispersion_cm-1": {"(ζ, 0, 0)": {"ζ = 0": [0, 0, 0, 97, 106, 184, 190, 207, 225, 263, 270, 303, 318, 327, 347, 376, 454, 454, 463, 535, 560, 625, 648, 698, 704, 968, 971], "ζ = 1/2*": [42, 43, 72, 100, 143, 176, 178, 213, 214, 255, 270, 285, 307, 319, 362, 373, 450, 462, 463, 537, 564, 613, 625, 704, 722, 952, 990], "ζ = 1": [62, 86, 109, 116, 153, 164, 175, 192, 216, 260, 266, 272, 289, 308, 370, 373, 448, 461, 469, 539, 578, 585, 624, 704, 734, 946, 999]}, "(0, ζ, 0)": {"ζ = 0": [0, 0, 0, 106, 130, 184, 190, 193, 211, 263, 270, 303, 304, 318, 376, 420, 451, 454, 463, 485, 535, 628, 698, 704, 773, 845, 971], "ζ = 1/2*": [56, 103, 144, 145, 165, 173, 197, 247, 260, 262, 274, 325, 339, 340, 358, 377, 444, 488, 506, 509, 560, 575, 631, 736, 752, 852, 920], "ζ = 1": [62, 86, 109, 116, 153, 164, 175, 192, 216, 260, 266, 272, 289, 308, 370, 373, 448, 461, 469, 539, 578, 585, 624, 704, 734, 946, 999]}, "(0, 0, ζ)": {"ζ = 0": [0, 0, 0, 97, 106, 190, 192, 206, 207, 269, 270, 303, 318, 319, 347, 376, 451, 454, 463, 535, 601, 625, 628, 698, 704, 941, 971], "ζ = 1/4*": [32, 44, 72, 102, 116, 176, 185, 193, 211, 246, 285, 298, 313, 335, 352, 370, 449, 460, 462, 534, 601, 625, 627, 701, 704, 944, 971], "ζ = 1/2": [47, 61, 113, 117, 118, 159, 172, 189, 214, 225, 291, 294, 314, 351, 357, 360, 444, 462, 467, 533, 601, 625, 626, 704, 704, 947, 971]}}, "density_of_states": {"bin_width_cm-1": 100, "percent_of_modes": [8, 19, 15, 17, 12, 10, 5, 7, 3, 4, 1]}, "mean_frequency_cm-1": 393, "mean_frequency_by_element_cm-1": {"Hf": 135, "V": 379, "O": 441}, "debye_temperature_of_the_mean_frequency_K": 754, "widest_gap_cm-1": 61, "branch_groups": [{"branches": 25, "range_cm-1": [0, 777], "kinetic_energy_percent": {"O": 65, "V": 23, "Hf": 12}}, {"branches": 2, "range_cm-1": [838, 1043], "kinetic_energy_percent": {"O": 83, "V": 17}}], "zero_point_energy_meV_per_atom": 73.1, "vibrational_free_energy_meV_per_atom": {"50 K": 73, "100 K": 71, "200 K": 63, "298 K": 47, "600 K": -35, "1000 K": -199}, "vibrational_entropy_J_per_K_mol_atoms": {"50 K": 1.3, "100 K": 4.6, "200 K": 12.0, "298 K": 18.5, "600 K": 33.1, "1000 K": 45.1}, "isochoric_heat_capacity_J_per_K_mol_atoms": {"50 K": 2.7, "100 K": 7.3, "200 K": 14.3, "298 K": 18.2, "600 K": 22.7, "1000 K": 24.1}, "isochoric_specific_heat_at_298_K_J_per_g_K": 0.436, "mean_on_site_force_constant_N_per_m": {"Hf": 276, "V": 568, "O": 236}, "rms_displacement_along_one_axis_at_298_K_Å": {"Hf": 0.076, "V": 0.067, "O": 0.094}, "rms_displacement_along_one_axis_at_0_K_Å": {"Hf": 0.031, "V": 0.036, "O": 0.059}, "rms_displacement_by_axis_at_298_K_Å": {"Hf": {"a": 0.076, "b": 0.064, "c": 0.083}, "V": {"a": 0.076, "b": 0.061, "c": 0.063}, "O": {"a": 0.1, "b": 0.091, "c": 0.091}}}, "structure": {"cell": {"a": 10.33, "b": 3.385, "c": 7.069, "beta": 97.7}, "sites": [["Hf", "2a", 0, 0, 0], ["V", "4i", 0.2534, 0, 0.677], ["O", "4i", 0.1188, 0, 0.7857], ["O", "4i", 0.1926, 0, 0.4003], ["O", "4i", 0.397, 0, 0.8784]], "relaxed_in": "r²SCAN+U (U = 1 eV on V)", "starting_structure": "a calculated one from the Alexandria database"}, "ground_state": {"method": "r²SCAN+U", "program": "dft", "energy_above_hull_meV_per_atom": 57, "magnetic_order": "antiferromagnetic"}, "notes_on_the_results": {"notes": ["The zone's boundary is listed only where a wave doubles the cell. The softest mode there has 53% of its kinetic energy on Hf, 25% on O and 21% on V, and moves the atoms mostly along a. O moves furthest.", "The forces are those of its calculated antiferromagnetic order at 0 K."]}, "run_times": {"this_property": ["r²SCAN+U single point, 81 runs (spin-polarised): from 23 s (18 atoms, 120 k-points) to 1.9 min (36 atoms, 60 k-points) on 16 vCPUs (AMD EPYC), summing to 1.7 h.", "PBEsol+U single point, 5 runs (18 atoms, spin-polarised): from 5 s (24 k-points, light settings) to 39 s (150 k-points) on 4 vCPUs, summing to 89 s.", "PBEsol+U search for the lowest filling of the orbitals, 2 runs (18 atoms, 12 k-points, spin-polarised, light settings): 5 to 7 s each on 4 vCPUs (Intel Xeon).", "PBEsol+U relaxation (18 atoms, 40 k-points, spin-polarised, 7 steps): 18 s on 4 vCPUs (AMD EPYC 9R05).", "PBEsol+U single point with band energies, 4 runs (18 atoms, 150 k-points, spin-polarised): from 33 s (bands at 15 k-points) to 77 s (bands at 30 k-points) on 4 vCPUs, summing to 3.5 min.", "PBEsol+U DFPT permittivity and Born charges with their ground state (18 atoms, 108 k-points, 160-point k-mesh for the field's response in a reduced basis, spin-polarised): 4.0 min on 16 vCPUs (AMD EPYC).", "phonopy, phonon spectrum and thermal properties from given force constants (9 atoms): 5 s on 4 vCPUs (AMD EPYC).", "phonopy, phonon density of states from given force constants (9 atoms): 3 s on 4 vCPUs (AMD EPYC).", "phonopy, phonon dispersion from given force constants (9 atoms): 2 s on 4 vCPUs (AMD EPYC).", "Together these used 29 vCPU-hours."]}}